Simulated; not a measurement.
{"material": "amorphous Si₀.₉Y₀.₁O₁.₆₇N₀.₁₉ on GaN", "family": "amorphous insulators on GaN and silicon carbide", "design": {"channel": "GaN", "host": "Si", "guest": "Y", "share": 0.1, "nitrogen": 0.1}, "what": "one periodic stack of amorphous Si₀.₉Y₀.₁O₁.₆₇N₀.₁₉ and GaN(0001), with two interfaces", "formula": "Ga120Y4H18N128O79Si38", "method": "Quenched from the melt with the learned potential PET-MAD, and partly relaxed in r²SCAN with the channel's inner planes held. The barriers use this stack's line-up, HSE06 edges for the channel, and dielectric-dependent PBE0 edges for the vibrating glass. The channel is two mirrored halves, whose backs are capped with hydrogen and face each other across a gap.", "check_against_measurements": {"summary": "Barriers for holes were compared with 18 photoemission values from three groups, mostly of simple oxides on GaN. A change of insulator within one group's values was 0.63 eV off, against 1.03 eV for predicting no change, but among the metal oxides alone it was hardly better than predicting no change. Barriers for electrons failed the same check (1.6 eV off, no better than no change), and oxynitrides, the interface's own dipole and the other properties are unchecked.", "properties": {"barrier for holes": {"bar": "missed, with an error in a change of 0.63 eV, where 0.5 was allowed and predicting no change gives 1.03", "least_change_taken_as_resolved": "0.65 eV"}}, "failed": {"barrier for electrons": "an error in a change of 1.63 eV, against a bar of 0.50 and 1.60 for predicting no change"}}, "known_limit": "Against 12 measured cases on GaN and SiC, ten of this method's conduction edges were within about 0.8 eV, as often high as low. MgO's was about 3 eV too low, and that of an oxide of Al and Ti 1.5 eV too high. So a change in the barrier for electrons between insulators was no better than predicting none.", "caveats": ["By our own rule, a cell is partly crystallised if its cations' strongest Bragg peak is over half a perfect crystal's. Glassy ones have 0.15 to 0.4 of it, and some lie between.", "The hybrid's gaps of these glasses can miss those of real films by about 2 eV either way. Silica's is 9.9 eV against a measured 8.9 (Afanas'ev and Stesmans, 2000), and MgO's barriers on GaN are 2.3 eV for holes and 0.1 for electrons, against a measured 1.2 and 2.8 (Supardan and colleagues, 2019)."], "against_photoemission": "This very pair wasn't compared. In the check's SiO₂ on GaN, the barrier for holes is within 0.1 eV of the median of 2 series of measurements (whose values span 1.2 eV). Nitrogen moves the valence edge, and this design may miss by another amount.", "quench_ps": 13.8, "partly_crystallised": false, "strongest_bragg_peak_of_the_cations": 0.267, "barriers_ev": {"electrons": 3.506, "holes": 1.221}, "r2scan_gap_at_one_k_point_ev": 0.508, "largest_force_left_ev_angstrom": 0.083, "structure_from_learned_potential": {"lattice_angstrom": [[9.567, 5.524, 0.0], [-9.567, 5.524, 0.0], [0.0, 0.0, 46.9]], "sites_fractional": [["Ga", 0.0195, 0.5003, 0.598], ["Ga", 0.1713, 0.8441, 0.5979], ["Ga", 0.0044, 0.0083, 0.6005], ["Ga", 0.1695, 0.3482, 0.599], ["Ga", 0.3325, 0.6553, 0.6031], ["Ga", 0.3357, 0.1767, 0.5953], ["Ga", 0.5047, 0.4992, 0.5988], ["Ga", 0.6417, 0.8181, 0.5989], ["Ga", 0.4976, 0.0051, 0.5956], ["Ga", 0.6743, 0.3393, 0.5965], ["Ga", 0.8373, 0.6665, 0.5984], ["Ga", 0.8306, 0.1625, 0.5912], ["N", 0.1748, 0.6791, 0.586], ["N", 0.331, 0.0063, 0.5832], ["N", 0.1633, 0.1759, 0.5843], ["N", 0.3422, 0.5016, 0.5838], ["N", 0.4918, 0.8375, 0.5834], ["N", 0.509, 0.3376, 0.5838], ["N", 0.6716, 0.6692, 0.585], ["N", 0.8248, 0.9902, 0.5883], ["N", 0.6693, 0.171, 0.5833], ["N", 0.8459, 0.5017, 0.5849], ["N", 0.002, 0.8393, 0.5864], ["N", 0.9953, 0.3265, 0.5824], ["Ga", 0.1695, 0.6693, 0.5437], ["Ga", 0.3324, 0.0001, 0.542], ["Ga", 0.1656, 0.1686, 0.543], ["Ga", 0.3348, 0.5009, 0.5431], ["Ga", 0.498, 0.8327, 0.5428], ["Ga", 0.5011, 0.3348, 0.5424], ["Ga", 0.6669, 0.6665, 0.5433], ["Ga", 0.8322, 0.9963, 0.5431], ["Ga", 0.6658, 0.1674, 0.5415], ["Ga", 0.8357, 0.5003, 0.5431], ["Ga", 0.0005, 0.834, 0.5436], ["Ga", 0.0012, 0.334, 0.5414], ["N", 0.0, 0.5, 0.5292], ["N", 0.1667, 0.8333, 0.5292], ["N", 0.0, 0.0, 0.5292], ["N", 0.1667, 0.3333, 0.5292], ["N", 0.3333, 0.6667, 0.5292], ["N", 0.3333, 0.1667, 0.5292], ["N", 0.5, 0.5, 0.5292], ["N", 0.6667, 0.8333, 0.5292], ["N", 0.5, 0.0, 0.5292], ["N", 0.6667, 0.3333, 0.5292], ["N", 0.8333, 0.6667, 0.5292], ["N", 0.8333, 0.1667, 0.5292], ["Ga", 0.0, 0.5, 0.4875], ["Ga", 0.1667, 0.8333, 0.4875], ["Ga", 0.0, 0.0, 0.4875], ["Ga", 0.1667, 0.3333, 0.4875], ["Ga", 0.3333, 0.6667, 0.4875], ["Ga", 0.3333, 0.1667, 0.4875], ["Ga", 0.5, 0.5, 0.4875], ["Ga", 0.6667, 0.8333, 0.4875], ["Ga", 0.5, 0.0, 0.4875], ["Ga", 0.6667, 0.3333, 0.4875], ["Ga", 0.8333, 0.6667, 0.4875], ["Ga", 0.8333, 0.1667, 0.4875], ["N", 0.1667, 0.6667, 0.4738], ["N", 0.3333, 1.0, 0.4738], ["N", 0.1667, 0.1667, 0.4738], ["N", 0.3333, 0.5, 0.4738], ["N", 0.5, 0.8333, 0.4738], ["N", 0.5, 0.3333, 0.4738], ["N", 0.6667, 0.6667, 0.4738], ["N", 0.8333, 1.0, 0.4738], ["N", 0.6667, 0.1667, 0.4738], ["N", 0.8333, 0.5, 0.4738], ["N", 0.0, 0.8333, 0.4738], ["N", 1.0, 0.3333, 0.4738], ["Ga", 0.1667, 0.6667, 0.4321], ["Ga", 0.3333, 1.0, 0.4321], ["Ga", 0.1667, 0.1667, 0.4321], ["Ga", 0.3333, 0.5, 0.4321], ["Ga", 0.5, 0.8333, 0.4321], ["Ga", 0.5, 0.3333, 0.4321], ["Ga", 0.6667, 0.6667, 0.4321], ["Ga", 0.8333, 1.0, 0.4321], ["Ga", 0.6667, 0.1667, 0.4321], ["Ga", 0.8333, 0.5, 0.4321], ["Ga", 0.0, 0.8333, 0.4321], ["Ga", 1.0, 0.3333, 0.4321], ["N", 0.0, 0.5, 0.4185], ["N", 0.1667, 0.8333, 0.4185], ["N", 0.0, 0.0, 0.4185], ["N", 0.1667, 0.3333, 0.4185], ["N", 0.3333, 0.6667, 0.4185], ["N", 0.3333, 0.1667, 0.4185], ["N", 0.5, 0.5, 0.4185], ["N", 0.6667, 0.8333, 0.4185], ["N", 0.5, 0.0, 0.4185], ["N", 0.6667, 0.3333, 0.4185], ["N", 0.8333, 0.6667, 0.4185], ["N", 0.8333, 0.1667, 0.4185], ["Ga", 0.0, 0.5, 0.3767], ["Ga", 0.1667, 0.8333, 0.3767], ["Ga", 0.0, 0.0, 0.3767], ["Ga", 0.1667, 0.3333, 0.3767], ["Ga", 0.3333, 0.6667, 0.3767], ["Ga", 0.3333, 0.1667, 0.3767], ["Ga", 0.5, 0.5, 0.3767], ["Ga", 0.6667, 0.8333, 0.3767], ["Ga", 0.5, 0.0, 0.3767], ["Ga", 0.6667, 0.3333, 0.3767], ["Ga", 0.8333, 0.6667, 0.3767], ["Ga", 0.8333, 0.1667, 0.3767], ["N", 0.1667, 0.6667, 0.3631], ["N", 0.3333, 1.0, 0.3631], ["N", 0.1667, 0.1667, 0.3631], ["N", 0.3333, 0.5, 0.3631], ["N", 0.5, 0.8333, 0.3631], ["N", 0.5, 0.3333, 0.3631], ["N", 0.6667, 0.6667, 0.3631], ["N", 0.8333, 1.0, 0.3631], ["N", 0.6667, 0.1667, 0.3631], ["N", 0.8333, 0.5, 0.3631], ["N", 0.0, 0.8333, 0.3631], ["N", 1.0, 0.3333, 0.3631], ["H", 0.3333, 1.0, 0.3413], ["H", 0.1667, 0.1667, 0.3413], ["H", 0.3333, 0.5, 0.3413], ["H", 0.5, 0.8333, 0.3413], ["H", 0.6667, 0.6667, 0.3413], ["H", 0.6667, 0.1667, 0.3413], ["H", 0.8333, 0.5, 0.3413], ["H", 0.0, 0.8333, 0.3413], ["H", 1.0, 0.3333, 0.3413], ["Ga", 0.995, 0.5043, 0.9989], ["Ga", 0.1601, 0.8323, 0.0031], ["Ga", 0.999, 0.9987, 0.0003], ["Ga", 0.1668, 0.3305, 0.9972], ["Ga", 0.3354, 0.6626, 0.996], ["Ga", 0.3311, 0.1631, 0.008], ["Ga", 0.5034, 0.4978, 0.0003], ["Ga", 0.6666, 0.832, 0.9981], ["Ga", 0.4941, 0.9916, 0.9992], ["Ga", 0.6647, 0.3309, 0.9993], ["Ga", 0.8301, 0.6677, 0.002], ["Ga", 0.8359, 0.1701, 0.0011], ["N", 0.1676, 0.6643, 0.012], ["N", 0.3323, 0.9973, 0.0152], ["N", 0.165, 0.1657, 0.0139], ["N", 0.333, 0.4946, 0.0119], ["N", 0.4988, 0.8273, 0.0124], ["N", 0.4995, 0.3275, 0.0149], ["N", 0.6635, 0.667, 0.0145], ["N", 0.8318, 0.0029, 0.0133], ["N", 0.6634, 0.1598, 0.0128], ["N", 0.8284, 0.4989, 0.0141], ["N", 0.9968, 0.834, 0.0161], ["N", 0.0018, 0.338, 0.012], ["Ga", 0.1675, 0.6653, 0.0546], ["Ga", 0.3339, 0.9985, 0.0568], ["Ga", 0.1645, 0.1667, 0.056], ["Ga", 0.3334, 0.4996, 0.0542], ["Ga", 0.5, 0.8316, 0.0543], ["Ga", 0.502, 0.3345, 0.0565], ["Ga", 0.6664, 0.6674, 0.0555], ["Ga", 0.8322, 0.9997, 0.0551], ["Ga", 0.6659, 0.1652, 0.0549], ["Ga", 0.833, 0.5, 0.0554], ["Ga", 0.9994, 0.8336, 0.0565], ["Ga", 0.0006, 0.3344, 0.0548], ["N", 0.0, 0.5, 0.069], ["N", 0.1667, 0.8333, 0.069], ["N", 0.0, 0.0, 0.069], ["N", 0.1667, 0.3333, 0.069], ["N", 0.3333, 0.6667, 0.069], ["N", 0.3333, 0.1667, 0.069], ["N", 0.5, 0.5, 0.069], ["N", 0.6667, 0.8333, 0.069], ["N", 0.5, 0.0, 0.069], ["N", 0.6667, 0.3333, 0.069], ["N", 0.8333, 0.6667, 0.069], ["N", 0.8333, 0.1667, 0.069], ["Ga", 0.0, 0.5, 0.1108], ["Ga", 0.1667, 0.8333, 0.1108], ["Ga", 0.0, 0.0, 0.1108], ["Ga", 0.1667, 0.3333, 0.1108], ["Ga", 0.3333, 0.6667, 0.1108], ["Ga", 0.3333, 0.1667, 0.1108], ["Ga", 0.5, 0.5, 0.1108], ["Ga", 0.6667, 0.8333, 0.1108], ["Ga", 0.5, 0.0, 0.1108], ["Ga", 0.6667, 0.3333, 0.1108], ["Ga", 0.8333, 0.6667, 0.1108], ["Ga", 0.8333, 0.1667, 0.1108], ["N", 0.1667, 0.6667, 0.1244], ["N", 0.3333, 1.0, 0.1244], ["N", 0.1667, 0.1667, 0.1244], ["N", 0.3333, 0.5, 0.1244], ["N", 0.5, 0.8333, 0.1244], ["N", 0.5, 0.3333, 0.1244], ["N", 0.6667, 0.6667, 0.1244], ["N", 0.8333, 1.0, 0.1244], ["N", 0.6667, 0.1667, 0.1244], ["N", 0.8333, 0.5, 0.1244], ["N", 0.0, 0.8333, 0.1244], ["N", 1.0, 0.3333, 0.1244], ["Ga", 0.1667, 0.6667, 0.1661], ["Ga", 0.3333, 1.0, 0.1661], ["Ga", 0.1667, 0.1667, 0.1661], ["Ga", 0.3333, 0.5, 0.1661], ["Ga", 0.5, 0.8333, 0.1661], ["Ga", 0.5, 0.3333, 0.1661], ["Ga", 0.6667, 0.6667, 0.1661], ["Ga", 0.8333, 1.0, 0.1661], ["Ga", 0.6667, 0.1667, 0.1661], ["Ga", 0.8333, 0.5, 0.1661], ["Ga", 0.0, 0.8333, 0.1661], ["Ga", 1.0, 0.3333, 0.1661], ["N", 0.0, 0.5, 0.1798], ["N", 0.1667, 0.8333, 0.1798], ["N", 0.0, 0.0, 0.1798], ["N", 0.1667, 0.3333, 0.1798], ["N", 0.3333, 0.6667, 0.1798], ["N", 0.3333, 0.1667, 0.1798], ["N", 0.5, 0.5, 0.1798], ["N", 0.6667, 0.8333, 0.1798], ["N", 0.5, 0.0, 0.1798], ["N", 0.6667, 0.3333, 0.1798], ["N", 0.8333, 0.6667, 0.1798], ["N", 0.8333, 0.1667, 0.1798], ["Ga", 0.0, 0.5, 0.2215], ["Ga", 0.1667, 0.8333, 0.2215], ["Ga", 0.0, 0.0, 0.2215], ["Ga", 0.1667, 0.3333, 0.2215], ["Ga", 0.3333, 0.6667, 0.2215], ["Ga", 0.3333, 0.1667, 0.2215], ["Ga", 0.5, 0.5, 0.2215], ["Ga", 0.6667, 0.8333, 0.2215], ["Ga", 0.5, 0.0, 0.2215], ["Ga", 0.6667, 0.3333, 0.2215], ["Ga", 0.8333, 0.6667, 0.2215], ["Ga", 0.8333, 0.1667, 0.2215], ["N", 0.1667, 0.6667, 0.2352], ["N", 0.3333, 1.0, 0.2352], ["N", 0.1667, 0.1667, 0.2352], ["N", 0.3333, 0.5, 0.2352], ["N", 0.5, 0.8333, 0.2352], ["N", 0.5, 0.3333, 0.2352], ["N", 0.6667, 0.6667, 0.2352], ["N", 0.8333, 1.0, 0.2352], ["N", 0.6667, 0.1667, 0.2352], ["N", 0.8333, 0.5, 0.2352], ["N", 0.0, 0.8333, 0.2352], ["N", 1.0, 0.3333, 0.2352], ["H", 0.3333, 1.0, 0.2569], ["H", 0.1667, 0.1667, 0.2569], ["H", 0.3333, 0.5, 0.2569], ["H", 0.5, 0.8333, 0.2569], ["H", 0.6667, 0.6667, 0.2569], ["H", 0.6667, 0.1667, 0.2569], ["H", 0.8333, 0.5, 0.2569], ["H", 0.0, 0.8333, 0.2569], ["H", 1.0, 0.3333, 0.2569], ["N", 0.5005, 0.7045, 0.7533], ["Si", 0.6077, 0.1777, 0.6539], ["Si", 0.7939, 0.1246, 0.6908], ["O", 0.5047, 0.066, 0.6316], ["Si", 0.8107, 0.5, 0.6552], ["Si", 0.8343, 0.3567, 0.9455], ["O", 0.7637, 0.9352, 0.7594], ["N", 0.7022, 0.6916, 0.721], ["O", 0.0931, 0.8499, 0.7843], ["Si", 0.0558, 0.3016, 0.9352], ["Si", 0.8562, 0.2556, 0.8209], ["O", 0.0508, 0.0319, 0.7959], ["O", 0.9014, 0.2549, 0.9526], ["O", 0.0474, 0.0382, 0.6389], ["N", 0.3361, 0.1181, 0.8744], ["N", 0.6495, 0.3783, 0.8652], ["O", 0.4948, 0.4237, 0.7744], ["O", 0.5246, 0.5055, 0.6373], ["O", 0.698, 0.8311, 0.9596], ["Si", 0.8462, 0.8471, 0.95], ["Si", 0.9667, 0.1666, 0.8722], ["O", 0.722, 0.6826, 0.7767], ["Si", 0.0391, 0.6727, 0.8621], ["Si", 0.2268, 0.8351, 0.6695], ["O", 0.4339, 0.9407, 0.9627], ["O", 0.9357, 0.6913, 0.7319], ["O", 0.9617, 0.2182, 0.6954], ["O", 0.205, 0.9712, 0.8308], ["Y", 0.8139, 0.8113, 0.8729], ["O", 0.3672, 0.415, 0.8649], ["Si", 0.7649, 0.8209, 0.6929], ["O", 0.7474, 0.4333, 0.7392], ["O", 0.9351, 0.2644, 0.8511], ["N", 0.2198, 0.7433, 0.9254], ["Si", 0.4596, 0.566, 0.8907], ["N", 0.3592, 0.6396, 0.8959], ["Si", 0.7926, 0.308, 0.7365], ["O", 0.1277, 0.4642, 0.9262], ["O", 0.5015, 0.2765, 0.9254], ["O", 0.9741, 0.9912, 0.9622], ["Si", 0.5295, 0.6339, 0.655], ["O", 0.1907, 0.694, 0.6533], ["O", 0.9618, 0.4008, 0.7326], ["O", 0.2649, 0.2365, 0.9076], ["Si", 0.0639, 0.3645, 0.7128], ["O", 0.0066, 0.2181, 0.9054], ["O", 0.031, 0.6774, 0.8286], ["Si", 0.7252, 0.0462, 0.7768], ["O", 0.1524, 0.8536, 0.9649], ["O", 0.3772, 0.8997, 0.6846], ["O", 0.7327, 0.2112, 0.7083], ["O", 0.4427, 0.3377, 0.7114], ["O", 0.7317, 0.1383, 0.6595], ["O", 0.6938, 0.7498, 0.6629], ["O", 0.856, 0.7131, 0.9642], ["Si", 0.3816, 0.4934, 0.8319], ["Si", 0.6738, 0.7622, 0.7537], ["O", 0.8423, 0.0109, 0.8717], ["Si", 0.261, 0.9484, 0.8611], ["O", 0.9129, 0.8277, 0.8331], ["O", 0.7001, 0.2333, 0.8257], ["O", 0.3423, 0.8534, 0.8601], ["Si", 0.3837, 0.2881, 0.7941], ["Si", 0.1097, 0.5241, 0.6566], ["O", 0.7719, 0.5244, 0.6872], ["O", 0.3022, 0.0175, 0.927], ["O", 0.4748, 0.2618, 0.8178], ["Si", 0.4034, 0.9408, 0.7186], ["Y", 0.4077, 0.5024, 0.7241], ["O", 0.1341, 0.483, 0.6877], ["O", 0.1141, 0.1776, 0.8593], ["Si", 0.3998, 0.1892, 0.6996], ["O", 0.1115, 0.8318, 0.8768], ["Si", 0.0255, 0.8444, 0.7157], ["O", 0.1877, 0.3711, 0.7304], ["Si", 0.6251, 0.5421, 0.7955], ["Si", 0.7786, 0.5764, 0.7202], ["O", 0.6906, 0.3441, 0.639], ["Si", 0.1999, 0.0739, 0.6502], ["Si", 0.5637, 0.4403, 0.9338], ["O", 0.3871, 0.0756, 0.7237], ["O", 0.8224, 0.1085, 0.8045], ["Y", 0.9908, 0.6971, 0.9303], ["O", 0.9495, 0.5099, 0.9596], ["O", 0.1276, 0.8154, 0.6961], ["O", 0.5708, 0.4711, 0.9669], ["O", 0.1499, 0.2857, 0.9594], ["O", 0.9003, 0.602, 0.8825], ["O", 0.8837, 0.8262, 0.9176], ["O", 0.4991, 0.7236, 0.6294], ["Si", 0.2643, 0.2316, 0.8729], ["O", 0.3352, 0.6087, 0.8392], ["O", 0.3245, 0.1979, 0.633], ["Si", 0.1396, 0.0102, 0.7707], ["O", 0.2035, 0.9213, 0.6428], ["O", 0.2974, 0.3547, 0.8117], ["O", 0.7164, 0.5191, 0.9184], ["O", 0.3218, 0.8216, 0.7444], ["O", 0.551, 0.9527, 0.7269], ["O", 0.2919, 0.1539, 0.7737], ["Si", 0.4768, 0.8417, 0.7547], ["Si", 0.0515, 0.9042, 0.8154], ["N", 0.1589, 0.4822, 0.6255], ["O", 0.0959, 0.9742, 0.7375], ["O", 0.691, 0.2972, 0.9623], ["O", 0.5383, 0.5762, 0.8195], ["O", 0.7539, 0.9628, 0.6958], ["O", 0.2446, 0.1062, 0.6833], ["O", 0.5564, 0.9453, 0.7819], ["O", 0.4669, 0.4952, 0.9196], ["O", 0.4343, 0.594, 0.6823], ["O", 0.8434, 0.6312, 0.6361], ["Si", 0.266, 0.6209, 0.9281], ["O", 0.5981, 0.6614, 0.8742], ["Si", 0.7565, 0.4466, 0.8912], ["Si", 0.2991, 0.6855, 0.8661], ["Si", 0.2912, 0.8875, 0.9453], ["O", 0.3446, 0.6299, 0.9581], ["O", 0.9303, 0.8707, 0.6932], ["O", 0.7486, 0.1911, 0.761], ["Y", 0.9412, 0.5752, 0.7902], ["Si", 0.6407, 0.3404, 0.8307], ["O", 0.9473, 0.3955, 0.8024], ["Si", 0.3599, 0.1598, 0.9107], ["N", 0.7262, 0.4821, 0.8078], ["O", 0.5213, 0.198, 0.6785], ["O", 0.8245, 0.3703, 0.9111], ["O", 0.9414, 0.4711, 0.6541], ["O", 0.1306, 0.6004, 0.8696]]}, "structure_after_r2scan": {"lattice_angstrom": [[9.567, 5.524, 0.0], [-9.567, 5.524, 0.0], [0.0, 0.0, 46.9]], "sites_fractional": [["Ga", 0.0148, 0.4993, 0.6001], ["Ga", 0.1723, 0.8424, 0.5985], ["Ga", 0.0063, 0.0075, 0.6009], ["Ga", 0.1735, 0.3487, 0.5993], ["Ga", 0.3337, 0.6512, 0.6037], ["Ga", 0.3365, 0.1754, 0.5956], ["Ga", 0.5052, 0.4982, 0.5987], ["Ga", 0.6426, 0.8174, 0.599], ["Ga", 0.4982, 0.0036, 0.5957], ["Ga", 0.6742, 0.3377, 0.5963], ["Ga", 0.8368, 0.6661, 0.598], ["Ga", 0.8316, 0.1624, 0.5921], ["N", 0.1727, 0.6753, 0.5868], ["N", 0.3315, 0.005, 0.5833], ["N", 0.1646, 0.1756, 0.5845], ["N", 0.3446, 0.5013, 0.5831], ["N", 0.4922, 0.8361, 0.5835], ["N", 0.509, 0.3362, 0.5837], ["N", 0.6715, 0.6687, 0.5848], ["N", 0.8266, 0.9904, 0.5884], ["N", 0.6701, 0.17, 0.5832], ["N", 0.844, 0.501, 0.5846], ["N", 0.0031, 0.8385, 0.5863], ["N", 0.9963, 0.3282, 0.5836], ["Ga", 0.169, 0.6686, 0.5443], ["Ga", 0.3323, 1.0, 0.5423], ["Ga", 0.1659, 0.1688, 0.5433], ["Ga", 0.3352, 0.5011, 0.5429], ["Ga", 0.4978, 0.8324, 0.543], ["Ga", 0.5011, 0.3347, 0.5425], ["Ga", 0.6668, 0.6664, 0.5433], ["Ga", 0.8323, 0.9962, 0.5434], ["Ga", 0.6661, 0.1673, 0.5416], ["Ga", 0.8357, 0.5004, 0.5432], ["Ga", 0.0008, 0.834, 0.5438], ["Ga", 0.0012, 0.3345, 0.5422], ["N", 0.0, 0.5, 0.5292], ["N", 0.1667, 0.8333, 0.5292], ["N", 0.0, 0.0, 0.5292], ["N", 0.1667, 0.3333, 0.5292], ["N", 0.3333, 0.6667, 0.5292], ["N", 0.3333, 0.1667, 0.5292], ["N", 0.5, 0.5, 0.5292], ["N", 0.6667, 0.8333, 0.5292], ["N", 0.5, 0.0, 0.5292], ["N", 0.6667, 0.3333, 0.5292], ["N", 0.8333, 0.6667, 0.5292], ["N", 0.8333, 0.1667, 0.5292], ["Ga", 0.0, 0.5, 0.4875], ["Ga", 0.1667, 0.8333, 0.4875], ["Ga", 0.0, 0.0, 0.4875], ["Ga", 0.1667, 0.3333, 0.4875], ["Ga", 0.3333, 0.6667, 0.4875], ["Ga", 0.3333, 0.1667, 0.4875], ["Ga", 0.5, 0.5, 0.4875], ["Ga", 0.6667, 0.8333, 0.4875], ["Ga", 0.5, 0.0, 0.4875], ["Ga", 0.6667, 0.3333, 0.4875], ["Ga", 0.8333, 0.6667, 0.4875], ["Ga", 0.8333, 0.1667, 0.4875], ["N", 0.1667, 0.6667, 0.4738], ["N", 0.3333, 1.0, 0.4738], ["N", 0.1667, 0.1667, 0.4738], ["N", 0.3333, 0.5, 0.4738], ["N", 0.5, 0.8333, 0.4738], ["N", 0.5, 0.3333, 0.4738], ["N", 0.6667, 0.6667, 0.4738], ["N", 0.8333, 1.0, 0.4738], ["N", 0.6667, 0.1667, 0.4738], ["N", 0.8333, 0.5, 0.4738], ["N", 0.0, 0.8333, 0.4738], ["N", 1.0, 0.3333, 0.4738], ["Ga", 0.1667, 0.6667, 0.4321], ["Ga", 0.3333, 1.0, 0.4321], ["Ga", 0.1667, 0.1667, 0.4321], ["Ga", 0.3333, 0.5, 0.4321], ["Ga", 0.5, 0.8333, 0.4321], ["Ga", 0.5, 0.3333, 0.4321], ["Ga", 0.6667, 0.6667, 0.4321], ["Ga", 0.8333, 1.0, 0.4321], ["Ga", 0.6667, 0.1667, 0.4321], ["Ga", 0.8333, 0.5, 0.4321], ["Ga", 0.0, 0.8333, 0.4321], ["Ga", 1.0, 0.3333, 0.4321], ["N", 0.0, 0.5, 0.4185], ["N", 0.1667, 0.8333, 0.4185], ["N", 0.0, 0.0, 0.4185], ["N", 0.1667, 0.3333, 0.4185], ["N", 0.3333, 0.6667, 0.4185], ["N", 0.3333, 0.1667, 0.4185], ["N", 0.5, 0.5, 0.4185], ["N", 0.6667, 0.8333, 0.4185], ["N", 0.5, 0.0, 0.4185], ["N", 0.6667, 0.3333, 0.4185], ["N", 0.8333, 0.6667, 0.4185], ["N", 0.8333, 0.1667, 0.4185], ["Ga", 0.0, 0.5, 0.3767], ["Ga", 0.1667, 0.8333, 0.3767], ["Ga", 0.0, 0.0, 0.3767], ["Ga", 0.1667, 0.3333, 0.3767], ["Ga", 0.3333, 0.6667, 0.3767], ["Ga", 0.3333, 0.1667, 0.3767], ["Ga", 0.5, 0.5, 0.3767], ["Ga", 0.6667, 0.8333, 0.3767], ["Ga", 0.5, 0.0, 0.3767], ["Ga", 0.6667, 0.3333, 0.3767], ["Ga", 0.8333, 0.6667, 0.3767], ["Ga", 0.8333, 0.1667, 0.3767], ["N", 0.1667, 0.6667, 0.3631], ["N", 0.3333, 1.0, 0.3631], ["N", 0.1667, 0.1667, 0.3631], ["N", 0.3333, 0.5, 0.3631], ["N", 0.5, 0.8333, 0.3631], ["N", 0.5, 0.3333, 0.3631], ["N", 0.6667, 0.6667, 0.3631], ["N", 0.8333, 1.0, 0.3631], ["N", 0.6667, 0.1667, 0.3631], ["N", 0.8333, 0.5, 0.3631], ["N", 0.0, 0.8333, 0.3631], ["N", 1.0, 0.3333, 0.3631], ["H", 0.3333, 1.0, 0.3413], ["H", 0.1667, 0.1667, 0.3413], ["H", 0.3333, 0.5, 0.3413], ["H", 0.5, 0.8333, 0.3413], ["H", 0.6667, 0.6667, 0.3413], ["H", 0.6667, 0.1667, 0.3413], ["H", 0.8333, 0.5, 0.3413], ["H", 0.0, 0.8333, 0.3413], ["H", 1.0, 0.3333, 0.3413], ["Ga", 0.9951, 0.5043, 0.9991], ["Ga", 0.1596, 0.8319, 0.0033], ["Ga", 0.9985, 0.9982, 0.0], ["Ga", 0.1662, 0.3306, 0.9977], ["Ga", 0.335, 0.6626, 0.9962], ["Ga", 0.3309, 0.1635, 0.0076], ["Ga", 0.5034, 0.4982, 0.0003], ["Ga", 0.667, 0.8324, 0.998], ["Ga", 0.4935, 0.9919, 0.9991], ["Ga", 0.6643, 0.3309, 0.9996], ["Ga", 0.8298, 0.6673, 0.0019], ["Ga", 0.8363, 0.1708, 0.9995], ["N", 0.1675, 0.6642, 0.0124], ["N", 0.3318, 0.9976, 0.0153], ["N", 0.1643, 0.1652, 0.014], ["N", 0.3331, 0.4949, 0.0122], ["N", 0.4989, 0.8278, 0.0124], ["N", 0.4993, 0.3278, 0.015], ["N", 0.6636, 0.6672, 0.0146], ["N", 0.8321, 0.0039, 0.0131], ["N", 0.6636, 0.1596, 0.0127], ["N", 0.8285, 0.499, 0.0142], ["N", 0.9962, 0.8339, 0.0162], ["N", 0.0013, 0.338, 0.0123], ["Ga", 0.1673, 0.6652, 0.0546], ["Ga", 0.3339, 0.9987, 0.0566], ["Ga", 0.1644, 0.1665, 0.0559], ["Ga", 0.3333, 0.4996, 0.0541], ["Ga", 0.5001, 0.8317, 0.0541], ["Ga", 0.5019, 0.3344, 0.0564], ["Ga", 0.6665, 0.6676, 0.0554], ["Ga", 0.8321, 0.0002, 0.0547], ["Ga", 0.6663, 0.165, 0.0546], ["Ga", 0.8329, 0.5002, 0.0554], ["Ga", 0.9991, 0.8336, 0.0564], ["Ga", 0.0002, 0.3342, 0.0546], ["N", 0.0, 0.5, 0.069], ["N", 0.1667, 0.8333, 0.069], ["N", 0.0, 0.0, 0.069], ["N", 0.1667, 0.3333, 0.069], ["N", 0.3333, 0.6667, 0.069], ["N", 0.3333, 0.1667, 0.069], ["N", 0.5, 0.5, 0.069], ["N", 0.6667, 0.8333, 0.069], ["N", 0.5, 0.0, 0.069], ["N", 0.6667, 0.3333, 0.069], ["N", 0.8333, 0.6667, 0.069], ["N", 0.8333, 0.1667, 0.069], ["Ga", 0.0, 0.5, 0.1108], ["Ga", 0.1667, 0.8333, 0.1108], ["Ga", 0.0, 0.0, 0.1108], ["Ga", 0.1667, 0.3333, 0.1108], ["Ga", 0.3333, 0.6667, 0.1108], ["Ga", 0.3333, 0.1667, 0.1108], ["Ga", 0.5, 0.5, 0.1108], ["Ga", 0.6667, 0.8333, 0.1108], ["Ga", 0.5, 0.0, 0.1108], ["Ga", 0.6667, 0.3333, 0.1108], ["Ga", 0.8333, 0.6667, 0.1108], ["Ga", 0.8333, 0.1667, 0.1108], ["N", 0.1667, 0.6667, 0.1244], ["N", 0.3333, 1.0, 0.1244], ["N", 0.1667, 0.1667, 0.1244], ["N", 0.3333, 0.5, 0.1244], ["N", 0.5, 0.8333, 0.1244], ["N", 0.5, 0.3333, 0.1244], ["N", 0.6667, 0.6667, 0.1244], ["N", 0.8333, 1.0, 0.1244], ["N", 0.6667, 0.1667, 0.1244], ["N", 0.8333, 0.5, 0.1244], ["N", 0.0, 0.8333, 0.1244], ["N", 1.0, 0.3333, 0.1244], ["Ga", 0.1667, 0.6667, 0.1661], ["Ga", 0.3333, 1.0, 0.1661], ["Ga", 0.1667, 0.1667, 0.1661], ["Ga", 0.3333, 0.5, 0.1661], ["Ga", 0.5, 0.8333, 0.1661], ["Ga", 0.5, 0.3333, 0.1661], ["Ga", 0.6667, 0.6667, 0.1661], ["Ga", 0.8333, 1.0, 0.1661], ["Ga", 0.6667, 0.1667, 0.1661], ["Ga", 0.8333, 0.5, 0.1661], ["Ga", 0.0, 0.8333, 0.1661], ["Ga", 1.0, 0.3333, 0.1661], ["N", 0.0, 0.5, 0.1798], ["N", 0.1667, 0.8333, 0.1798], ["N", 0.0, 0.0, 0.1798], ["N", 0.1667, 0.3333, 0.1798], ["N", 0.3333, 0.6667, 0.1798], ["N", 0.3333, 0.1667, 0.1798], ["N", 0.5, 0.5, 0.1798], ["N", 0.6667, 0.8333, 0.1798], ["N", 0.5, 0.0, 0.1798], ["N", 0.6667, 0.3333, 0.1798], ["N", 0.8333, 0.6667, 0.1798], ["N", 0.8333, 0.1667, 0.1798], ["Ga", 0.0, 0.5, 0.2215], ["Ga", 0.1667, 0.8333, 0.2215], ["Ga", 0.0, 0.0, 0.2215], ["Ga", 0.1667, 0.3333, 0.2215], ["Ga", 0.3333, 0.6667, 0.2215], ["Ga", 0.3333, 0.1667, 0.2215], ["Ga", 0.5, 0.5, 0.2215], ["Ga", 0.6667, 0.8333, 0.2215], ["Ga", 0.5, 0.0, 0.2215], ["Ga", 0.6667, 0.3333, 0.2215], ["Ga", 0.8333, 0.6667, 0.2215], ["Ga", 0.8333, 0.1667, 0.2215], ["N", 0.1667, 0.6667, 0.2352], ["N", 0.3333, 1.0, 0.2352], ["N", 0.1667, 0.1667, 0.2352], ["N", 0.3333, 0.5, 0.2352], ["N", 0.5, 0.8333, 0.2352], ["N", 0.5, 0.3333, 0.2352], ["N", 0.6667, 0.6667, 0.2352], ["N", 0.8333, 1.0, 0.2352], ["N", 0.6667, 0.1667, 0.2352], ["N", 0.8333, 0.5, 0.2352], ["N", 0.0, 0.8333, 0.2352], ["N", 1.0, 0.3333, 0.2352], ["H", 0.3333, 1.0, 0.2569], ["H", 0.1667, 0.1667, 0.2569], ["H", 0.3333, 0.5, 0.2569], ["H", 0.5, 0.8333, 0.2569], ["H", 0.6667, 0.6667, 0.2569], ["H", 0.6667, 0.1667, 0.2569], ["H", 0.8333, 0.5, 0.2569], ["H", 0.0, 0.8333, 0.2569], ["H", 1.0, 0.3333, 0.2569], ["N", 0.5006, 0.6955, 0.7526], ["Si", 0.6121, 0.1742, 0.6538], ["Si", 0.7958, 0.1159, 0.6905], ["O", 0.5078, 0.0619, 0.6318], ["Si", 0.8158, 0.4995, 0.6535], ["Si", 0.8327, 0.355, 0.9459], ["O", 0.7623, 0.9243, 0.7599], ["N", 0.7034, 0.6806, 0.7209], ["O", 0.0905, 0.8441, 0.7847], ["Si", 0.0536, 0.2981, 0.9357], ["Si", 0.8439, 0.2435, 0.8219], ["O", 0.043, 0.0245, 0.7944], ["O", 0.8988, 0.2521, 0.9538], ["O", 0.0509, 0.035, 0.6393], ["N", 0.3247, 0.1109, 0.8751], ["N", 0.6368, 0.364, 0.8668], ["O", 0.4896, 0.4146, 0.7751], ["O", 0.5176, 0.4993, 0.6371], ["O", 0.6974, 0.8298, 0.9596], ["Si", 0.8448, 0.8442, 0.9497], ["Si", 0.9592, 0.1596, 0.8731], ["O", 0.7188, 0.6701, 0.7768], ["Si", 0.0328, 0.6647, 0.8624], ["Si", 0.2322, 0.8328, 0.6695], ["O", 0.4299, 0.9406, 0.9629], ["O", 0.9378, 0.6824, 0.7319], ["O", 0.9633, 0.2098, 0.6947], ["O", 0.1929, 0.9668, 0.8315], ["Y", 0.8098, 0.802, 0.8725], ["O", 0.3622, 0.4101, 0.8651], ["Si", 0.7653, 0.811, 0.6932], ["O", 0.7485, 0.4235, 0.7387], ["O", 0.9209, 0.2534, 0.8524], ["N", 0.2174, 0.7408, 0.9257], ["Si", 0.4545, 0.5613, 0.8906], ["N", 0.3552, 0.6359, 0.8962], ["Si", 0.7912, 0.2959, 0.7369], ["O", 0.1258, 0.4611, 0.9272], ["O", 0.4912, 0.2702, 0.9268], ["O", 0.973, 0.9882, 0.9621], ["Si", 0.5265, 0.6292, 0.655], ["O", 0.2067, 0.6956, 0.653], ["O", 0.9604, 0.3851, 0.7339], ["O", 0.2579, 0.2346, 0.9081], ["Si", 0.0605, 0.3572, 0.7121], ["O", 0.9996, 0.2141, 0.9062], ["O", 0.0272, 0.6684, 0.829], ["Si", 0.7222, 0.0348, 0.7772], ["O", 0.1472, 0.8464, 0.9653], ["O", 0.3816, 0.9022, 0.6849], ["O", 0.7349, 0.2011, 0.7083], ["O", 0.4514, 0.3368, 0.7107], ["O", 0.7369, 0.1354, 0.6591], ["O", 0.6907, 0.7385, 0.6636], ["O", 0.8541, 0.7103, 0.9641], ["Si", 0.3753, 0.4876, 0.8319], ["Si", 0.6731, 0.7516, 0.7539], ["O", 0.8394, 0.0019, 0.8734], ["Si", 0.2503, 0.9422, 0.8613], ["O", 0.903, 0.8174, 0.8318], ["O", 0.6879, 0.2209, 0.8265], ["O", 0.3308, 0.8462, 0.8602], ["Si", 0.3773, 0.2806, 0.7949], ["Si", 0.1203, 0.5256, 0.6553], ["O", 0.7907, 0.5172, 0.6867], ["O", 0.2912, 0.0143, 0.9282], ["O", 0.4649, 0.2538, 0.8192], ["Si", 0.409, 0.9395, 0.719], ["Y", 0.4096, 0.4973, 0.7235], ["O", 0.1097, 0.4779, 0.6874], ["O", 0.108, 0.1767, 0.8598], ["Si", 0.4062, 0.1865, 0.6997], ["O", 0.101, 0.8239, 0.8772], ["Si", 0.0269, 0.8346, 0.7155], ["O", 0.1909, 0.3684, 0.7277], ["Si", 0.6191, 0.5326, 0.7962], ["Si", 0.7825, 0.5668, 0.7198], ["O", 0.6962, 0.3407, 0.6388], ["Si", 0.2032, 0.07, 0.6506], ["Si", 0.558, 0.4359, 0.9339], ["O", 0.3959, 0.0761, 0.7242], ["O", 0.8145, 0.0978, 0.8055], ["Y", 0.9879, 0.6926, 0.9299], ["O", 0.9481, 0.5078, 0.9601], ["O", 0.1261, 0.8044, 0.6951], ["O", 0.568, 0.4703, 0.9669], ["O", 0.1464, 0.2819, 0.9602], ["O", 0.8923, 0.5941, 0.8824], ["O", 0.8811, 0.8213, 0.9174], ["O", 0.5031, 0.7238, 0.6296], ["Si", 0.2577, 0.2276, 0.8733], ["O", 0.3278, 0.6019, 0.8396], ["O", 0.3279, 0.1936, 0.6333], ["Si", 0.1372, 0.0024, 0.7705], ["O", 0.2052, 0.9166, 0.6428], ["O", 0.2906, 0.3486, 0.8118], ["O", 0.7113, 0.5118, 0.9188], ["O", 0.3243, 0.8171, 0.7438], ["O", 0.5547, 0.9464, 0.7268], ["O", 0.288, 0.1463, 0.7742], ["Si", 0.4775, 0.8329, 0.7541], ["Si", 0.0431, 0.8994, 0.8147], ["N", 0.1774, 0.4815, 0.6263], ["O", 0.0997, 0.9656, 0.737], ["O", 0.6896, 0.2965, 0.9628], ["O", 0.5317, 0.5711, 0.8193], ["O", 0.7551, 0.954, 0.6953], ["O", 0.2502, 0.1006, 0.6836], ["O", 0.5532, 0.9332, 0.7818], ["O", 0.4623, 0.4917, 0.9197], ["O", 0.4267, 0.5889, 0.6817], ["O", 0.8324, 0.6286, 0.6358], ["Si", 0.264, 0.6189, 0.9284], ["O", 0.5936, 0.656, 0.8744], ["Si", 0.7501, 0.4386, 0.8915], ["Si", 0.2924, 0.68, 0.8665], ["Si", 0.2866, 0.885, 0.9454], ["O", 0.3427, 0.6286, 0.9585], ["O", 0.9306, 0.8609, 0.6932], ["O", 0.7429, 0.1786, 0.7613], ["Y", 0.9306, 0.5632, 0.7915], ["Si", 0.6307, 0.3298, 0.8322], ["O", 0.9348, 0.3832, 0.8033], ["Si", 0.3507, 0.1553, 0.9112], ["N", 0.7175, 0.472, 0.8095], ["O", 0.5279, 0.196, 0.6784], ["O", 0.8235, 0.3675, 0.9117], ["O", 0.9558, 0.4855, 0.6452], ["O", 0.124, 0.5934, 0.8709]]}, "definitions": "The barrier for holes is the channel's valence edge less the insulator's, and that for electrons is the insulator's conduction edge less the channel's. By our own rule, the glass's valence edge passes over one filled level for every 20 anions, which in oxides usually puts it 0.2 to 0.7 eV under the highest, and with nitrogen can put it further. Its conduction edge passes over up to as many empty levels that are spread over fewer than ten atoms.", "run_times": ["r²SCAN and HSE06 on the channel's crystal (4 atoms): 11 s on 16 vCPUs (Intel Xeon).", "melt, quench and vibrations of the glass with PET-MAD, 6 runs (114 atoms): 2,465 to 4,131 s each on 4 vCPUs (AMD EPYC).", "r²SCAN relaxation of the glass in the DFT code, 6 runs (114 atoms): 252 to 622 s each on 16 vCPUs (Intel Xeon).", "levels of the glass in the DFT code, once with HSE06 and twice with dielectric-dependent PBE0, 6 runs (114 atoms): 255 to 846 s each on 16 vCPUs (Intel Xeon).", "melt and quench of the insulator on the channel with PET-MAD, 10 runs (297 atoms): 1,230 to 1,761 s each on 16 vCPUs (AMD EPYC).", "r²SCAN relaxation of the stack in the DFT code, 10 runs (387 atoms): 544 to 1,233 s each on 16 vCPUs (Intel Xeon)."]}